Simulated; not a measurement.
{"formula": "La2Ti2O7", "space_group": "Cmc2_1", "property": "dielectric response", "method": {"name": "r²SCAN perturbation theory, at 0 K", "program": "dft", "known_error": "In our tests against measurements, in r²SCAN, electronic permittivities over 5, in transition metals' compounds, were typically 16% too high (12 crystals), and static ones over 40 were from 6 to 130% too high, the largest worst (8, mostly measured at room temperature)."}, "notes": ["The indices and the reflectance, at normal incidence, hold well below the gap and above the vibrations, and the polarisability is by Clausius and Mossotti's relation. A single permittivity is a mean over directions, and the single index and the reflectance follow from the mean electronic permittivity. The principal indices are listed lowest first, and the birefringence is their spread.", "Tensors have x along a and y in the plane of a and b, and a Born tensor is that of the atom at its site's listed position, with a row for each direction of the field. An element's sites are numbered in the structure's order.", "The listed frequencies are harmonic, at Γ and transverse, with each degenerate set given once. Stability away from Γ wasn't calculated.", "The static permittivity is for a cell that keeps its shape, so it leaves out any part from a piezoelectric strain.", "The remaining notes are on the crystal's structure and ground state.", "A real form can lie above another if it is made at high pressure or temperature. DFT can also misrank two forms, as r²SCAN puts rutile above anatase, and hcp Co above bcc.", "In a wide-gap oxide of Ti, V, Nb, Ta, Mo or W, the gap in r²SCAN is typically 0 to 15% below the measured edge of absorption, by our tests."], "caution": "The crystal's structure or ground state is in some doubt; see the notes after the results.", "values": {"static_permittivity": 58.3, "electronic_permittivity": 5.15, "ionic_permittivity": 53.2, "refractive_index": 2.27, "principal_refractive_indices": [2.216, 2.274, 2.317], "birefringence": 0.101, "reflectance_below_the_gap": 0.151, "electronic_polarisability_Å3_per_formula_unit": 19.3, "static_permittivity_tensor": [[70.4, 0, 0], [0, 59.8, 0], [0, 0, 44.8]], "electronic_permittivity_tensor": [[5.37, 0, 0], [0, 4.91, 0], [0, 0, 5.17]], "born_charges_e": [{"site": "La1", "mean": 4.22, "tensor": [[4.59, 0, 0], [0, 3.87, -0.22], [0, -0.42, 4.19]]}, {"site": "La2", "mean": 4.51, "tensor": [[4.57, 0, 0], [0, 4.31, 0.6], [0, 0.26, 4.65]]}, {"site": "Ti1", "mean": 5.51, "tensor": [[5.99, 0, 0], [0, 5.45, 0.15], [0, -0.44, 5.08]]}, {"site": "Ti2", "mean": 5.38, "tensor": [[5.75, 0, 0], [0, 4.68, -0.25], [0, -0.04, 5.7]]}, {"site": "O1", "mean": -2.9, "tensor": [[-4.76, 0, 0], [0, -1.71, -0.01], [0, 0, -2.22]]}, {"site": "O2", "mean": -2.9, "tensor": [[-4.91, 0, 0], [0, -2.04, -0.11], [0, -0.23, -1.74]]}, {"site": "O3", "mean": -2.89, "tensor": [[-2.5, 0, 0], [0, -3.21, 0.35], [0, 0.5, -2.97]]}, {"site": "O4", "mean": -2.61, "tensor": [[-2.04, 0, 0], [0, -2.35, -0.95], [0, -0.96, -3.45]]}, {"site": "O5", "mean": -2.49, "tensor": [[-1.62, 0, 0], [0, -3.15, -1.22], [0, -1.26, -2.68]]}, {"site": "O6", "mean": -3.0, "tensor": [[-2.55, 0, 0], [0, -3.08, 1.03], [0, 1.08, -3.37]]}, {"site": "O7", "mean": -2.83, "tensor": [[-2.55, 0, 0], [0, -2.76, 0.84], [0, 0.9, -3.19]]}], "infrared_active_frequencies_cm-1": [48, 59, 73, 74, 88, 93, 113, 128, 133, 140, 142, 172, 173, 182, 204, 210, 211, 217, 218, 240, 247, 261, 278, 288, 294, 304, 326, 343, 345, 362, 369, 388, 407, 410, 419, 432, 442, 463, 486, 492, 501, 534, 537, 539, 572, 610, 624, 645, 736, 774, 795, 817], "permittivity_that_each_adds": [10.2, 0.23, 2.05, 2.44, 3.24, 1.15, 1.7, 1.48, 8.19, 5.33, 0.79, 0.04, 0.41, 0.1, 0.0, 0.01, 8.67, 0.41, 0.01, 0.18, 0.01, 0.3, 0.0, 0.0, 1.15, 0.09, 0.24, 0.11, 0.23, 1.09, 0.02, 1.44, 0.0, 0.01, 0.18, 0.02, 0.13, 0.14, 0.08, 0.02, 0.0, 0.24, 0.54, 0.21, 0.02, 0.05, 0.0, 0.05, 0.09, 0.04, 0.02, 0.01], "other_optical_frequencies_cm-1": [75, 97, 142, 146, 227, 281, 325, 343, 395, 481, 518], "highest_polar_longitudinal_frequency_cm-1": 833}, "measured": ["Measured on La2Ti2O7 (perovskite layer, P21): static permittivity 46 (ceramic, 298 K, textured, free (unclamped)).", "Measured on La2Ti2O7 ((110) layered perovskite, P21): static permittivity 47 (at microwave frequency).", "Measured on La2Ti2O7 (perovskite layer, P21): static permittivity 60 (ceramic)."], "structure": {"cell": {"a": 3.907, "b": 25.595, "c": 5.585}, "sites": [["La", "4a", 0, 0.0524, 0], ["La", "4a", 0, 0.2021, 0.4172], ["Ti", "4a", 0, 0.337, 0.4585], ["Ti", "4a", 0, 0.4391, 0.9979], ["O", "4a", 0, 0.0497, 0.5286], ["O", "4a", 0, 0.1535, 1.0008], ["O", "4a", 0, 0.2805, 0.6737], ["O", "4a", 0, 0.2977, 0.1939], ["O", "4a", 0, 0.3829, 0.8103], ["O", "4a", 0, 0.4078, 0.3178], ["O", "4a", 0, 0.4889, 0.7387]], "relaxed_in": "r²SCAN", "starting_structure": "a measured one from the Crystallography Open Database"}, "ground_state": {"method": "r²SCAN", "program": "dft", "energy_above_hull_meV_per_atom": 6, "magnetic_order": "none"}, "notes_on_the_results": {"notes": ["Of the 53.2 that the ions add to the mean permittivity, 10.2 comes from the vibration at 48 cm⁻¹ (kinetic energy 51% La, 29% O and 20% Ti), 8.67 from that at 211 cm⁻¹ (57% Ti and 41% O) and 8.18 from that at 133 cm⁻¹ (60% Ti, 24% La and 16% O). The polar vibrations' mean frequency, weighted by what each adds and taken over inverse squares, is 86 cm⁻¹.", "The lowest optical vibration's kinetic energy is 51% La, 29% O and 20% Ti, and the highest one's 80% O and 19% Ti.", "The remaining notes are on the crystal's structure and ground state.", "The crystal lies 6 meV per atom above another structure of this formula, a measured one (COD 1001022) in space group P2_1."]}, "run_times": {"this_property": ["r²SCAN DFPT Γ-point phonons, permittivity and Born charges with their ground state (22 atoms, 40 k-points, 120-point k-mesh for the field's response in a reduced basis): 9.1 min on 16 vCPUs (AMD EPYC)."]}}